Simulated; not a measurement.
{"property": "core-level binding energies and their shifts (XPS)", "surface": "bare Si(100), with buckled dimers (p(2×2))", "species": "AlMe2Cl (chlorodimethylaluminium), after a reaction on the surface. It is split into CH3AlCl (bonded to the surface's Si) and CH3 (bonded to the surface's Si). Within the adsorbate 1 Al–C bond opened.", "structure_from": "r²SCAN+rVV10 in our DFT code relaxed it, after a search with a learned potential. That search was for the whole adsorbate and met this product on the way, so other products may lie lower, and the barrier to it wasn't calculated. In that functional it lies at -2.81 eV from the clean slab and the free adsorbate.", "series": ["Core levels of the products of the adsorption of the methylaluminium chlorides on bare Si(100), with buckled dimers (p(2×2)), changing the number of Cl", "Core levels of the products of the adsorption of compounds of Al on bare Si(100), with buckled dimers (p(2×2)), changing the ligands", "Core levels of the products of the adsorption of AlMe2Cl on the bare (100) faces of group IV, changing the crystal", "Core levels of the products of the adsorption of AlMe2Cl on Si(100), changing how the surface is ended"], "slab": "The slab was cut from the bulk crystal, with 7 atomic layers and an H-capped back. The lowest 2 layers and their H are held. Here its cell has 56 Si, 22 H, Al, 2 C and Cl in all, on 1.18 nm², which makes 0.85 of the added species per nm². The p(2×2) buckling stands in for the real face's closely related c(4×2).", "definition": "A binding energy is the energy that takes one electron out of that atom's core shell, with the other electrons relaxed and the nuclei held, as in the main line of an X-ray photoelectron spectrum (XPS). It counts from the clean face's vacuum level, with the substrate's own lines held where they are on the clean face, as spectra are aligned in practice. A measured spectrum counts from the sample's Fermi level, and so lies several eV lower, so it's the distances between the lines here, the substrate's included, that compare with one. A shift is this line less the other, so that a positive one is a higher binding energy. Its initial-state part is the change in the depth of the shell's Kohn–Sham level without a hole, and its final-state part is the rest, which is negative where the hole is better screened. Satellites, multiplets and vibrations are left out.", "method": "Plane-wave PAW DFT in VASP 6.6.1, in r²SCAN, HSE06 and PBEsol, all on that one structure, with a cutoff of 450 eV, real-space projectors, Gaussian smearing of 0.05 eV, a shifted 2×2 mesh, and the Coulomb kernel cut off across the vacuum. The PAW files are Si_GW, H, Al_GW, C and Cl_GW. Each energy is the difference of two self-consistent total energies, with and without the hole (ΔSCF). The hole is spherical and has no spin, and the rest of the core is frozen. The runs have no spin. The electron leaves the slab. Our own classical correction turns the thin slab, with a hole in every cell, into a thick solid with one hole. It treats the hole as a charge in a layered dielectric (after Komsa and Pasquarello, Phys. Rev. Lett. 110, 095505, 2013), whose permittivity is the slab's own answer to a field in r²SCAN. With a hole the bands' fillings are held, with few or no empty bands, so VASP's warnings of too few bands and of their order are expected. The energy is minimised until a step gains under 3 meV, or for at most 16 steps (twice, if those still gain over 30), in PBEsol from the ground state's orbitals, and then in each other functional from the last one's. That aims at the state which grows out of the ground state, though where the hole pulls an empty level down, electrons can drift into it. HSE06 took one point of that mesh, plus r²SCAN's change from there to the whole mesh. Charges are Bader's, from critic2, and count the hole's own. They're only a rough guide to a shift, since a hole makes its atom's basin swell, and the border between two atoms of one element moves easily. So a species' gain of Bader electrons overstates what the hole draws from the slab, most of all where its atom is bonded to the surface. A bond here is a distance within about 0.4 Å of the sum of two covalent radii. For H that is 0.3 Å, so a line's fragment may be named without an H that bridges to the surface.", "scale": "The calculation gives only differences, so each functional is made to match one measured line of each element, which no shift depends on: Al 2p3/2 at 72.7 eV from the Fermi level in aluminium (as given by Preobrajenski et al., 2021), with HSE06 made to match r²SCAN on AlCl3 gas instead; C 1s at 290.84 eV in CH4 gas (as given by Wang and Chong, 2025); Cl 2p3/2 at 207.39 eV in HCl gas (as given by Beach, 1985); Si 2p3/2 at 107.1 eV in SiH4 gas (our estimate from the 107.3 eV that Ozaki et al., 2016 give for Si 2p, which we take for the doublet's centre). ", "known_errors": "Our lab check was on bare and ended faces of Si, Ge, diamond and SiC, small organic molecules on Si and Ge, and bare III–V faces. r²SCAN missed 31 measured shifts between two lines of one element in one sample by 0.12 eV on average, or 25% of their mean size (HSE06 by 0.12 eV and PBEsol by 0.14 eV), and by 0.6 at most, and had the right sign in 24 of the 25 of 0.2 eV or more. It missed 6 distances between lines of unlike elements by 0.17 eV on average, or 0.06% (HSE06 by 0.16 eV and PBEsol by 0.24 eV), and by 0.3 at most. In a change of those from one species or surface to another it missed by 0.23 eV, or 25% of the changes' mean size. That met our own marks. It had no case like this one, with such a species on this sort of substrate, so these values' errors may be larger. The scale of Al is set in a metallic crystal, and carries over to other materials less well. On such scales r²SCAN's binding energies of gases were off from measurements by -0.1 to +0.1 eV for Sn, -1.2 to -0.3 eV for Ti, -1.1 to -0.3 eV for Cr, +0.3 to +0.4 eV for Fe and +0.2 to +0.9 eV for Co (at most 0.3%), and no other element was tested. A distance between such a line and another element's has that error too, and shifts between like compounds should be surer. On the molecules by which we chose the PAW files, r²SCAN's shifts differed on average from those of all-electron PySCF, whose whole core relaxes, by 0.15 eV for Al (6%; 6 molecules; 0.09 eV in the final-state part alone), 0.05 eV for C (1%; 10 molecules; 0.03 eV in the final-state part alone), 0.09 eV for Cl (3%; 7 molecules; 0.03 eV in the final-state part alone) and 0.18 eV for Si (7%; 6 molecules; 0.11 eV in the final-state part alone). In tests on a few insulators and semiconductors, a line moved by 0.03 eV on average and 0.16 at most with the holes twice as far apart, at the same coverage (21 holes, in PBEsol); by 0.03 eV on average and 0.10 at most with a thicker slab (9 holes, in PBEsol); by 0.01 eV on average and 0.08 at most with a finer k-mesh (15 holes, in PBEsol); by 0.03 eV on average and 0.13 at most with a cutoff of 600 eV and exact projectors (9 holes, in r²SCAN). No shift of a surface species from a free molecule was checked against measurements, and such a one also has the error of the face's vacuum level. The lines are for this coverage, and include the field of the species in the other cells. In three PBEsol tests outside metals, a quarter of the coverage moved a line by 0.14 to 0.37 eV, or 14 to 27% of the species' change to the vacuum level. A line also depends on its structure: bonds 0.02 Å shorter moved one molecule's Hf 4f by 0.22 eV.", "substrate": {"about": "Its own lines are of a hole on one atom near the clean slab's middle, which is only 4 Å under its outermost atoms, moved by their initial-state shifts to the mean of that element's atoms there.", "binding_energy_eV": {"Si 2p3/2": {"r²SCAN": 104.24, "HSE06": 104.29, "PBEsol": 104.34}}, "standard_deviation_of_those_atoms'_levels_in_r²SCAN_eV": {"Si": 0.17}, "electronic_permittivity_in_the_slab's_middle_in_r²SCAN": 12.5, "change_of_the_vacuum_level_from_the_clean_face's_in_r²SCAN_eV": 0.32}, "lines": [{"line": "Al 2p3/2", "atom": "Al1", "which_is": "Al in CH3AlCl, bonded to C and Cl, and to 2 Si of the surface", "atoms_like_it_with_itself": 1, "bond_lengths_ang": {"C": [1.95], "Cl": [2.13], "surface Si": [2.55, 2.65]}, "height_over_the_clean_face's_outermost_heavy_atom_ang": 1.6, "binding_energy_eV": {"r²SCAN": 77.87, "HSE06": 77.83, "PBEsol": 77.8}, "shifts": [{"from": "free AlMe2Cl's Al bonded to 2 C and Cl", "eV": {"r²SCAN": -2.58, "HSE06": -2.61, "PBEsol": -2.57}, "initial-state_part_in_r²SCAN_eV": 0.16, "final-state_part_in_r²SCAN_eV": -2.74}], "in_r²SCAN": {"bader_charge_without_and_with_the_hole_e": [2.12, 1.43], "species'_gain_of_bader_electrons_with_the_hole": 1.26, "correction_for_the_hole's_images_already_included_eV": 2.63}}, {"line": "C 1s", "atom": "C2", "which_is": "C in CH3, bonded to 3 H, and to Si of the surface", "atoms_like_it_with_itself": 1, "bond_lengths_ang": {"H": [1.09, 1.09, 1.09], "surface Si": [1.88]}, "height_over_the_clean_face's_outermost_heavy_atom_ang": 1.5, "binding_energy_eV": {"r²SCAN": 288.72, "HSE06": 288.71, "PBEsol": 288.71}, "shifts": [{"from": "free AlMe2Cl's C bonded to 3 H and Al", "eV": {"r²SCAN": -1.19, "HSE06": -1.23, "PBEsol": -1.28}, "initial-state_part_in_r²SCAN_eV": 0.76, "final-state_part_in_r²SCAN_eV": -1.95}], "in_r²SCAN": {"bader_charge_without_and_with_the_hole_e": [-0.68, -1.39], "species'_gain_of_bader_electrons_with_the_hole": 0.27, "correction_for_the_hole's_images_already_included_eV": 2.7}}, {"line": "Cl 2p3/2", "atom": "Cl3", "which_is": "Cl in CH3AlCl, bonded to Al", "atoms_like_it_with_itself": 1, "bond_lengths_ang": {"Al": [2.13]}, "height_over_the_clean_face's_outermost_heavy_atom_ang": 3.3, "binding_energy_eV": {"r²SCAN": 203.36, "HSE06": 203.29, "PBEsol": 203.37}, "shifts": [{"from": "free AlMe2Cl's Cl bonded to Al", "eV": {"r²SCAN": -1.99, "HSE06": -2.04, "PBEsol": -2.0}, "initial-state_part_in_r²SCAN_eV": -0.22, "final-state_part_in_r²SCAN_eV": -1.77}], "in_r²SCAN": {"bader_charge_without_and_with_the_hole_e": [-0.83, -0.02], "species'_gain_of_bader_electrons_with_the_hole": 0.31, "correction_for_the_hole's_images_already_included_eV": 3.02}}, {"line": "C 1s", "atom": "C4", "which_is": "C in CH3AlCl, bonded to 3 H and Al", "atoms_like_it_with_itself": 1, "bond_lengths_ang": {"H": [1.09, 1.09, 1.09], "Al": [1.95]}, "height_over_the_clean_face's_outermost_heavy_atom_ang": 2.0, "binding_energy_eV": {"r²SCAN": 287.84, "HSE06": 287.85, "PBEsol": 287.92}, "shifts": [{"from": "free AlMe2Cl's C bonded to 3 H and Al", "eV": {"r²SCAN": -2.06, "HSE06": -2.09, "PBEsol": -2.07}, "initial-state_part_in_r²SCAN_eV": -0.1, "final-state_part_in_r²SCAN_eV": -1.96}], "in_r²SCAN": {"bader_charge_without_and_with_the_hole_e": [-0.68, -1.38], "species'_gain_of_bader_electrons_with_the_hole": 0.23, "correction_for_the_hole's_images_already_included_eV": 2.79}}, {"line": "Si 2p3/2", "atom": "Si5", "which_is": "surface Si bonded to 3 Si, and to Al of the species", "atoms_like_it_with_itself": 2, "bond_lengths_ang": {"Si": [2.36, 2.4, 2.41], "species Al": [2.55]}, "height_over_the_clean_face's_outermost_heavy_atom_ang": -0.2, "binding_energy_eV": {"r²SCAN": 103.67, "HSE06": 103.74, "PBEsol": 103.85}, "shifts": [{"from": "the substrate's own line", "eV": {"r²SCAN": -0.57, "HSE06": -0.56, "PBEsol": -0.49}, "initial-state_part_in_r²SCAN_eV": -0.59, "final-state_part_in_r²SCAN_eV": 0.02}], "in_r²SCAN": {"bader_charge_without_and_with_the_hole_e": [-0.32, -1.43], "range_of_the_like_atoms'_initial-state_shifts_from_this_one_eV": [0.0, 0.26], "correction_for_the_hole's_images_already_included_eV": 2.41}}, {"line": "Si 2p3/2", "atom": "Si6", "which_is": "surface Si bonded to 3 Si, and to C of the species", "atoms_like_it_with_itself": 1, "bond_lengths_ang": {"Si": [2.37, 2.37, 2.41], "species C": [1.88]}, "height_over_the_clean_face's_outermost_heavy_atom_ang": -0.2, "binding_energy_eV": {"r²SCAN": 104.45, "HSE06": 104.5, "PBEsol": 104.51}, "shifts": [{"from": "the substrate's own line", "eV": {"r²SCAN": 0.2, "HSE06": 0.2, "PBEsol": 0.17}, "initial-state_part_in_r²SCAN_eV": -0.01, "final-state_part_in_r²SCAN_eV": 0.21}], "in_r²SCAN": {"bader_charge_without_and_with_the_hole_e": [0.84, -0.6], "correction_for_the_hole's_images_already_included_eV": 2.42}}], "agreement_of_the_functionals": {"shifts_whose_sign_they_agree_on": 6, "shifts_whose_sign_they_disagree_on": 0, "their_mean_span": "0.05 eV, or 4% of the shifts' mean size"}, "clean_face's_top_atoms'_binding_energies_in_r²SCAN_eV": ["Si bonded to 3 Si, 0.0 Å deep: 103.74", "Si bonded to 4 Si, 1.5 Å deep: 104.27", "Si bonded to 3 Si, 0.7 Å deep: 104.46"], "structure": {"about": "In Å, with z along the outward normal. The atoms with lines are numbered, and the rest of the species and the slab's nearest atoms follow.", "cell_ang": [[10.872, 0.0, 0.0], [0.0, 10.872, 0.0], [0.0, 0.0, 23.0]], "atoms": ["Al1 0.00 0.00 0.00", "C2 -1.52 4.06 -0.15", "Cl3 -0.98 0.90 1.67", "C4 1.13 -1.55 0.35", "Si5 0.74 1.70 -1.76", "Si6 -0.91 3.45 -1.82", "H -0.68 4.44 0.44", "H -1.98 3.25 0.41", "H -2.24 4.87 -0.28", "H 0.60 -2.24 1.02", "H 2.07 -1.28 0.84", "H 1.38 -2.10 -0.56", "Si -0.17 0.09 -3.24", "Si -2.69 2.66 -3.17", "Si -0.04 5.26 -3.09", "Si 2.53 2.74 -2.97", "Si -1.79 -0.85 -1.76", "Si 2.79 8.12 -3.07", "Si 4.45 9.01 -1.63", "Si 2.01 6.05 -2.33", "Si 1.31 3.98 -4.55"]}, "run_times": ["the ground state of a slab in VASP, in PBEsol and then r²SCAN, with its answer to a field (82 atoms): 320 s on 16 vCPUs (Intel Xeon).", "the ground state of a slab in VASP, in PBEsol and then r²SCAN and then HSE06 (82 atoms): 405 s on 16 vCPUs (AMD EPYC).", "a core hole of a slab in VASP, in PBEsol and then r²SCAN, 6 runs (82 atoms): 190 to 301 s each on 16 vCPUs (AMD EPYC).", "a core hole of a slab in VASP, in PBEsol and then r²SCAN and then HSE06, 6 runs (82 atoms): 245 to 384 s each on 16 vCPUs (AMD EPYC, Intel Xeon)."]}